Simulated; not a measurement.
{"title": "GeH₂ leaving (*Si)GeH₃, on Si(111), with one H on each top Si atom", "sort": "elimination of a divalent product", "process": "chemical etching, by neutral molecules or atoms in a vacuum, with no ions, light or solvent", "equation": "(*Si)GeH₃ → *SiH + GeH₂(g)", "notation": "A star marks an atom that is bound to the rest of the solid, a dot a dangling bond, and (g) one molecule or atom in the gas.", "surface": "Si(111), with one H on each top Si atom. In place of one H, a further Ge atom with H, H and H was bound to the surface.", "series": [{"series": "A surface atom hands back one end group and leaves with two (the surface: Si(111), with one H on each top Si atom; the site: 1; the atom's bonds to the solid: 1; the added atom: Ge; the group that moves: H)", "what_changes": "the atom's end groups", "here": "H₃"}], "method": {"slab": "The slab was cut from the bulk crystal, with 3 bilayers and an H-capped back. The lowest bilayer and its H are held. For this record DFT relaxed all but the 27 held atoms of the slab's 75 (GeSi₅₄H₂₀), in a periodic cell of 11.53 by 11.53 Å at 120° (1.15 nm²) that is 25 Å high.", "dft": "Plane-wave PAW DFT, with a cutoff of 510 eV (around which the plane waves fade out), a 2×2 mesh of k-points shifted from Γ by 0.5 and 0.5 of a step, Gaussian smearing of 0.01 eV and a dipole correction. Each gas is one molecule in a box, at the same cutoff. Structures were converged on r²SCAN+rVV10's own forces, to 0.03 eV/Å unless a doubt says otherwise, by our optimiser, in which a learned potential only chooses the next point. Each energy is then a single point with a search for lower electronic states, magnetic ones included. The values in HSE06-D3(BJ), rev-vdW-DF2, RPBE and ωB97M-V are such single points on r²SCAN+rVV10's structures, and not those methods' own minima or saddles. RPBE has no dispersion term, so can put a state that dispersion binds, as it does a large adsorbed molecule, far too high.", "search": "Paths were searched with the potential PET-MAD (PET-MAD-S 1.6, learned from r²SCAN without spin), with D3(BJ) added. From 3 choices of reacting atoms it relaxed 110 poses with the bonds half made, tried to climb from 18 of them to saddles, and drove the bonds from 10 other starts, and found 10 paths, repeats included. 4 of the lowest paths were then tried in DFT. The record gives the lowest, preferring those without side reactions. Each saddle has a negative curvature in DFT, and was followed down on both sides. A lower path, or another reaction altogether, may exist. Beside those counts, a second search from 31 new starts, with another learned potential, offered DFT two further paths. The lowest product was also sought by a second search, from new starts.", "clusters": "A value “on a cluster” is the slab's in ωB97M-V, plus the named method's less ωB97M-V's on H12GeSi4, which is cut from each structure around the reacting atoms, with H on its 9 cut bonds. A gas is its own cluster. Those runs are the DFT code's, all-electron and scalar-relativistic, with the functionals in x2c-TZVPPall with added diffuse functions, and with no counterpoise correction. CCSD(T) is on restricted Hartree–Fock orbitals, with a frozen core and frozen natural orbitals, in x2c-TZVPPall, and MP2 adds the step to x2c-QZVPPall with diffuse functions, without extrapolating. Whatever the cluster leaves out, such as most of a molecule's binding by dispersion, stays the hybrid's. As a test of the cut, the change from r²SCAN+rVV10 to ωB97M-V in the reaction energy differs by 0.06 eV between cluster and slab, or 2% of that value.", "zero_point_terms": "They are harmonic, from the vibrations of 8 atoms at and around the reacting bonds, with all the others held.", "warnings": "The optimiser's points go through the program's interface for dynamics, which can warn of a trajectory's energy whenever the search jumps to an unrelated structure. A real change of electronic state at a given structure shows against its single point, and is then listed as a doubt."}, "known_errors": ["Against seven measured activation energies of eliminations from silanes, halodisilanes and germanes in the gas, r²SCAN+rVV10 with zero-point terms was off by 0.18 eV on average (8%), and missed our mark on the changes between like reactions (0.28 eV off, or about 100% of their mean size). On those molecules ωB97M-V (7%) and CCSD(T) (5%) met our marks. Taking SiF₂, SiCl₂, GeCl₂ or GeBr₂ out of a whole dimer on a perfect (100) terrace needed about twice the energy that their measured desorption temperatures imply (2.1 eV or 93% more, for an assumed prefactor of 10¹⁴ per second), which missed our mark, so a real face probably loses them by another route.", "In a random 44 steps with a whole barrier, a harder search from another seed moved that by a mean 0.04 eV (3%), and lowered no highest saddle by over 0.05 eV, but in two it found only a barrier 0.3 or 0.5 eV (5 or 48%) higher. Of eight with a partial or stray path, it lowered one by 1.05 eV (75% of those barriers' mean). Of 11 with no barrier, it gave a saddle in one. ", "Energies are electronic ones, extrapolated to no smearing, with no zero-point, thermal or entropy terms and no spin–orbit coupling. They hold for this slab and coverage, and the slab's size wasn't varied for this case."], "doubts": ["Some of these results are doubtful; see the notes after them."], "reacting_bonds": {"mechanism_searched": "The reacting Ge atom hands H to the Si atom below it, and leaves.", "site_and_mechanism": "directly", "bonds_to_form": ["Si46–H73"], "bonds_to_break": ["Ge72–H73", "Ge72–Si46"]}, "outcome": "One saddle was found on the path. After that the new bonds are made, but what leaves had to be dragged off, and fell back when it was let go, so the path's end is no minimum. The path's end lies 0.69 eV above the saddle, so the whole step needs more than its barrier. The step's largest rise is from the surface before the step to the products apart.", "values": [{"quantity": "barrier, for a part of the step", "definition": "The energy of the saddle less that of the surface before the step.", "eV": {"r²SCAN+rVV10": 1.46, "CCSD(T) on a cluster": 1.58, "HSE06-D3(BJ)": 1.52, "rev-vdW-DF2": 1.34, "RPBE": 1.41, "ωB97M-V": 1.57}, "agreement": "The slab's 4 methods with dispersion span 0.23 eV, or 16% of r²SCAN+rVV10's value.", "zero_point_term_to_add_eV": {"r²SCAN+rVV10": -0.08}}, {"quantity": "largest rise", "definition": "Each method's own largest rise from one state to a later one, between the reactants and the products, among the states that it calculated. In r²SCAN+rVV10 it's from the surface before the step to the products apart.", "eV": {"r²SCAN+rVV10": 2.29, "CCSD(T) on a cluster": 2.13, "HSE06-D3(BJ)": 2.34, "rev-vdW-DF2": 2.01, "RPBE": 1.63, "ωB97M-V": 2.04}, "agreement": "The slab's 4 methods with dispersion span 0.33 eV, or 14% of r²SCAN+rVV10's value.", "zero_point_term_to_add_eV": {"r²SCAN+rVV10": -0.13}}, {"quantity": "reaction energy", "definition": "The energy of the products apart less that of the surface before the step. It's negative where the step releases energy. The surface after was relaxed from this path's end, and may not be in its lowest form.", "eV": {"r²SCAN+rVV10": 2.29, "CCSD(T) on a cluster": 2.13, "HSE06-D3(BJ)": 2.34, "rev-vdW-DF2": 2.01, "RPBE": 1.63, "ωB97M-V": 2.04}, "agreement": "The slab's 4 methods with dispersion agree on the sign, and span 0.33 eV, or 14% of r²SCAN+rVV10's value. RPBE, without dispersion, has the same sign as r²SCAN+rVV10.", "zero_point_term_to_add_eV": {"r²SCAN+rVV10": -0.13}}], "notes": ["Where two minima follow each other on the path, the saddle between them wasn't located. They can differ in conformation or in bonding.", "A separate search over sites and conformers found no product of this equation alone that lies more than 0.05 eV below this path's.", "No rate is given, since the barrier or the vibrations that were calculated don't support one."], "states": {"about": "All of these are r²SCAN+rVV10's, unless a key names another method. An atom's number is its place in the cell, and a bonded neighbour is any atom within about 1.3 times the sum of the covalent radii, which at a saddle can be a mere contact. Energies count from the surface before the step, with any arriving gas far away. An imaginary wavenumber is from DFT's curvature along a direction that the optimiser's model gave, so its size is a lower limit. Stiff vibrations are the harmonic ones above 1300 cm⁻¹, of the atoms around the reacting bonds alone. Bader's charges are left out where their basins were doubtful, and on a slab with covalent bonds between like atoms, where their signs can mislead. Löwdin's are on another scale, and are too positive by the electrons that their orbitals miss, as their mean shows. A slab's gap and edges are those of the whole thin slab at its k-points, surface states and underside included, so they aren't the material's own. Those points omit Γ, so they can overstate even the slab's gap, and serve only to compare states. Where a molecule has no bound empty level, its LUMO is a state of its box. The dipole is the whole cell's, and is positive where its positive end is on top.", "in_order": [{"state": "the surface before the step", "is": "a minimum", "energy_eV": 0.0, "lengths_Å": {"Si46–H73": 3.24, "Ge72–H73": 1.53, "Ge72–Si46": 2.38}, "stiff_vibrations_per_cm": [2123, 2135, 2136], "bonded_neighbours_Å": {"Si46": "Si37 2.35, Si45 2.35, Si43 2.35, Ge72 2.38", "Ge72": "H74 1.53, H75 1.53, H73 1.53, Si46 2.38", "H73": "Ge72 1.53"}, "loewdin_charges_e": {"Si46": 0.05, "Ge72": 0.24, "H73": -0.03, "mean of all atoms": 0.04}, "gap_eV": {"r²SCAN+rVV10": 1.42, "HSE06-D3(BJ)": 1.85}, "band_edges_from_the_vacuum_eV": {"r²SCAN+rVV10": {"highest_filled": -5.04, "lowest_empty": -3.62}, "HSE06-D3(BJ)": {"highest_filled": -5.28, "lowest_empty": -3.43}}, "dipole_e_Å": 0.0}, {"state": "the path's start", "is": "a minimum", "energy_eV": 0.0, "lengths_Å": {"Si46–H73": 3.25, "Ge72–H73": 1.53, "Ge72–Si46": 2.38}}, {"state": "the saddle", "is": "a saddle", "energy_eV": 1.46, "lengths_Å": {"Si46–H73": 1.79, "Ge72–H73": 1.71, "Ge72–Si46": 2.44}, "angles_deg": {"Ge72–H73–Si46": 88, "Ge72–Si46–H73": 45}, "imaginary_wavenumber_per_cm": 219, "stiff_vibrations_per_cm": [1506, 2025, 2053], "bonded_neighbours_Å": {"Si46": "H73 1.79, Si37 2.35, Si45 2.36, Si43 2.37, Ge72 2.44", "Ge72": "H75 1.54, H74 1.55, H73 1.71, Si46 2.44", "H73": "Ge72 1.71, Si46 1.79"}, "loewdin_charges_e": {"Si46": 0.2, "Ge72": 0.03, "H73": 0.02, "mean of all atoms": 0.04}, "gap_eV": {"r²SCAN+rVV10": 1.42, "HSE06-D3(BJ)": 1.85}, "dipole_e_Å": -0.04}, {"state": "intermediate 1", "is": "a minimum", "energy_eV": 1.42, "lengths_Å": {"Si46–H73": 1.63, "Ge72–H73": 1.79, "Ge72–Si46": 2.56}}, {"state": "the path's end", "is": "no minimum, but the point to which the atoms were dragged", "energy_eV": 2.14, "lengths_Å": {"Si46–H73": 1.51, "Ge72–H73": 2.97, "Ge72–Si46": 4.4}}, {"state": "the surface after the step", "is": "a minimum", "lengths_Å": {"Si46–H73": 1.5}, "stiff_vibrations_per_cm": [2145], "bonded_neighbours_Å": {"Si46": "H73 1.50, Si37 2.35, Si45 2.35, Si43 2.35", "H73": "Si46 1.50"}, "loewdin_charges_e": {"Si46": 0.15, "H73": -0.05, "mean of all atoms": 0.04}, "gap_eV": {"r²SCAN+rVV10": 1.42, "HSE06-D3(BJ)": 1.85}, "band_edges_from_the_vacuum_eV": {"r²SCAN+rVV10": {"highest_filled": -5.04, "lowest_empty": -3.62}, "HSE06-D3(BJ)": {"highest_filled": -5.27, "lowest_empty": -3.42}}, "dipole_e_Å": 0.0}, {"state": "the leaving gas", "is": "a molecule of GeH₂", "stiff_vibrations_per_cm": [1910, 1918], "bonded_neighbours_Å": {"Ge72": "H74 1.58, H75 1.58"}, "loewdin_charges_e": {"Ge72": 0.25, "mean of all atoms": 0.04}, "homo_lumo_gap_eV": {"r²SCAN+rVV10": 2.47, "HSE06-D3(BJ)": 3.18}}]}, "structures": {"about": "Positions in Å of the reacting groups and the atoms that hold them, with the vacuum along +z. The minima and saddles are r²SCAN+rVV10's. The slab is periodic in its plane, so two bonded atoms may be printed a cell apart.", "the path's start": "Si37 5.76 5.55 13.77; Si43 1.92 5.55 13.77; Si45 3.84 2.22 13.77; Si46 3.85 4.44 14.54; Ge72 3.84 4.43 16.92; H73 3.61 5.83 17.46; H74 2.74 3.51 17.45; H75 5.18 3.92 17.45", "the saddle": "Si37 5.79 5.56 13.78; Si43 1.93 5.55 13.75; Si45 3.85 2.22 13.77; Si46 3.87 4.44 14.55; Ge72 4.37 4.12 16.91; H73 3.39 5.25 16.07; H74 3.10 3.86 17.75; H75 5.01 5.38 17.53", "the surface after the step": "Si37 5.77 5.55 13.77; Si43 1.92 5.55 13.77; Si45 3.84 2.22 13.77; Si46 3.84 4.44 14.53; H73 3.85 4.44 16.02"}, "notes_on_the_results": {"doubts": ["Another proposed path, which might be lower, came to nothing in DFT. What was to leave only moved into another bond."]}, "run_times": ["relaxations with the learned potential PET-MAD and D3(BJ) (75 atoms): 32 s on 8 vCPUs (Intel Xeon).", "r²SCAN+rVV10 relaxation, with the learned potential PET-MAD choosing the steps, 7 runs (72 to 75 atoms): 23 to 57 s each on 16 vCPUs (AMD EPYC, AMD EPYC 9755, Intel Xeon).", "r²SCAN+rVV10 single point, with a search for lower electronic states, 11 runs (72 to 75 atoms): 42 to 145 s each on 16 vCPUs (AMD EPYC, AMD EPYC 9755, Intel Xeon, Intel Xeon 6975P-C).", "search for the step's paths with the learned potential PET-MAD and D3(BJ) (75 atoms): 1,604 s on 16 vCPUs (Intel Xeon).", "starts for a second search with the learned potential PET-MAD and D3(BJ) (75 atoms): 162 s on 8 vCPUs (AMD EPYC).", "searches for saddles and their ends with a learned potential, and not DFT (75 atoms): 102 s on one shared H100.", "single points on a second search's paths with the learned potential PET-MAD and D3(BJ) (75 atoms): 28 s on 4 vCPUs (Intel Xeon).", "r²SCAN+rVV10 search for saddles and their ends in the DFT code, with the learned potential PET-MAD choosing the steps (75 atoms): 1,618 s on 16 vCPUs (AMD EPYC).", "search for the lowest product with the learned potential PET-MAD and D3(BJ) (75 atoms): 98 s on 16 vCPUs (Intel Xeon).", "first guesses at the step's saddles with the learned potential PET-MAD and D3(BJ) (75 atoms): 328 s on 16 vCPUs (AMD EPYC).", "relaxations with a learned potential, and not DFT (72 atoms): 10 s on one shared H100.", "checks of the proposed structures with the learned potential PET-MAD and D3(BJ) (75 atoms): 33 s on 8 vCPUs (AMD EPYC).", "r²SCAN+rVV10 relaxation of a molecule in the DFT code, with the learned potential PET-MAD choosing the steps (3 atoms): 18 s on 8 vCPUs (AMD EPYC 9755).", "r²SCAN+rVV10 single point of a molecule in the DFT code, with a search for lower electronic states (3 atoms): 37 s on 8 vCPUs (Intel Xeon).", "rev-vdW-DF2 single point of a molecule in the DFT code, with a search for lower electronic states (3 atoms): 18 s on 8 vCPUs (AMD EPYC 9755).", "RPBE single point of a molecule in the DFT code, with a search for lower electronic states (3 atoms): 14 s on 8 vCPUs (AMD EPYC 9755).", "HSE06-D3(BJ) single point of a molecule in the DFT code, with a search for lower electronic states (3 atoms): 15 s on 8 vCPUs (AMD EPYC 9755).", "ωB97M-V single point of a molecule in the DFT code, with a search for lower electronic states (3 atoms): 73 s on 8 vCPUs (AMD EPYC 9755).", "rev-vdW-DF2 single point, with a search for lower electronic states (75 atoms): 38 s on 16 vCPUs (AMD EPYC).", "RPBE single point, with a search for lower electronic states (75 atoms): 22 s on 16 vCPUs (AMD EPYC).", "HSE06-D3(BJ) single point, with a search for lower electronic states (75 atoms): 276 s on 16 vCPUs (Intel Xeon).", "ωB97M-V single point, with a search for lower electronic states (75 atoms): 1,189 s on 16 vCPUs (AMD EPYC).", "rev-vdW-DF2 single points on 2 structures in the DFT code, with a search for lower electronic states (75 atoms): 61 s on 16 vCPUs (AMD EPYC).", "RPBE single points on 2 structures in the DFT code, with a search for lower electronic states (75 atoms): 99 s on 16 vCPUs (AMD EPYC).", "HSE06-D3(BJ) single points on 2 structures in the DFT code, with a search for lower electronic states (75 atoms): 516 s on 16 vCPUs (AMD EPYC).", "ωB97M-V single points on 2 structures in the DFT code, with a search for lower electronic states (75 atoms): 3,457 s on 16 vCPUs (AMD EPYC 9755).", "r²SCAN+rVV10 force constants by finite differences in the DFT code, 3 runs (72 to 75 atoms): 326 to 408 s each on 16 vCPUs (AMD EPYC, AMD EPYC 9755, Intel Xeon).", "r²SCAN+rVV10 force constants by finite differences in the DFT code (3 atoms): 58 s on 8 vCPUs (AMD EPYC 9755).", "single points of a molecule or a capped cluster in HSE06-D3(BJ), ωB97M-V, r²SCAN+rVV10, in a triple-zeta basis, in the DFT code, 4 runs (3 to 17 atoms): 8 to 28 s each on 8 vCPUs (Intel Xeon).", "CCSD(T) of a molecule or a capped cluster in a triple-zeta basis, with MP2 in a quadruple-zeta one, in the DFT code, 2 runs (17 atoms): 57 s each on 16 vCPUs (AMD EPYC, Intel Xeon).", "CCSD(T) of a molecule or a capped cluster in a triple-zeta basis, with MP2 in a quadruple-zeta one, in the DFT code, 2 runs (3 to 14 atoms): 13 to 143 s each on 8 vCPUs (Intel Xeon)."]}